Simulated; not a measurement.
{"formula": "C12H14N2NiO4", "space_group": "C2/c", "property": "magnetic ground state among collinear orders", "method": {"name": "r²SCAN+rVV10", "program": "dft", "known_error": "On insulators without a U in our tests, it told rightly whether a magnet has a net moment or is an antiferromagnet in 124 of 135, missed measured ordered moments by 0.4 μB on average, and gave an order to 9 of 22 that really have none. Its competing phases and elements may have used one too. Put on one zero, their energies agreed within 0.13 meV per atom in nine of ten, but about one magnetic run in fifty ended in another state."}, "notes": ["The moments are spins alone, and a site's is that within a sphere whose radius is about 0.4 of its atom's shortest bond.", "A label such as O2 counts that element's sites, in the structure's order.", "Without a U, the gap in r²SCAN+rVV10 of a compound with moments on an open d shell can be several times too narrow."], "caution": "Some of these results are doubtful; see the notes after them.", "values": {"magnetic_order": "antiferromagnetic", "kind_of_order_is_decided_in_this_method": true, "net_moment_μB_per_formula_unit": 0.0, "site_moments_μB": {"Ni": [1.6, -1.6], "O2": [0.04, -0.04]}, "list_of_orders": [{"order": "spins opposed in all of the Ni–Ni pairs at 5.49 Å, none at 6.71 Å and none at 9.31 Å", "energy_meV_per_magnetic_atom": -1.6}, {"order": "spins opposed in none of the Ni–Ni pairs at 5.49 Å, all at 6.71 Å and half at 9.31 Å", "energy_meV_per_magnetic_atom": -1.6}, {"order": "the ground state's order (spins opposed in all of the Ni–Ni pairs at 5.49 Å, none at 6.71 Å and all at 9.31 Å)", "energy_meV_per_magnetic_atom": -1.6}, {"order": "spins opposed in half of the Ni–Ni pairs at 5.49 Å, all at 6.71 Å and all at 9.31 Å", "energy_meV_per_magnetic_atom": -0.8}, {"order": "parallel spins", "energy_meV_per_magnetic_atom": 0}]}, "structure": {"cell": {"a": 19.021, "b": 6.708, "c": 10.21, "beta": 109.03}, "sites": [["N", "8f", 0.0027, 0.1675, 0.0916], ["H", "8f", 0.0261, 0.2668, 0.0411], ["H", "8f", 0.0312, 0.1112, 0.6878], ["H", "8f", 0.0953, -0.0003, 0.4592], ["H", "8f", 0.1036, 0.2328, 0.5446], ["H", "8f", 0.1071, 0.0523, 0.2074], ["H", "8f", 0.1636, 0.3064, 0.1329], ["H", "8f", 0.2188, 0.381, 0.761], ["Ni", "4e", 0, 0.3505, 0.25], ["C", "8f", 0.0549, 0.0022, 0.6344], ["C", "8f", 0.068, 0.1022, 0.5105], ["C", "8f", 0.1127, 0.4601, 0.8748], ["C", "8f", 0.1836, 0.3521, 0.9397], ["C", "8f", 0.2011, 0.2788, 0.0746], ["C", "8f", 0.2328, 0.3234, 0.8656], ["O", "8f", 0.0554, 0.4219, 0.9078], ["O", "8f", 0.1099, 0.4074, 0.2846]], "relaxed_in": "r²SCAN+rVV10", "starting_structure": "a measured one from the Crystallography Open Database"}, "ground_state": {"method": "r²SCAN+rVV10", "program": "dft", "energy_above_hull_meV_per_atom": 146}, "notes_on_the_results": {"notes": ["By their coarse meshes of k-points, the list's energies can be several meV off.", "Spins are opposed in all of the Ni–Ni pairs at 5.49 Å and in none at 6.71 Å. The spins form alternating (001) layers, 4.8 Å apart.", "This is the lowest state found from ten collinear starts. The list's distances and energies, per Ni, are from rougher runs with fewer k-points, on the structure relaxed from parallel spins. With the full k-points, and relaxed only where that promised a gain, this state lies 1.6 meV per Ni below parallel spins. Relaxing this order promised next to no gain, so its structure is the one to which the parallel start relaxed. The list leaves out further states, from −0.8 up."]}}